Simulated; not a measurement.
{"formula": "YCoGa5", "space_group": "P4/mmm", "property": "surface energy and work function", "of": {"face": "(1 0 1)", "terminations": ["Y, with Ga at 0.67 Å beneath it as cut", "Ga, with Ga at 0.44 Å and CoGa at 1.11 Å beneath it as cut"]}, "method": {"name": "r²SCAN on a slab", "program": "dft", "known_error": "In our r²SCAN tests, work functions were 0.2 eV too low on average and up to 0.7 (37 faces of 16 crystals), and five elements' mean surface energies within 21% of measurement; compounds' are untested."}, "notes": ["The slab has no spin, so any moment that Co would take up at the face is left out.", "The surface stress is rough: in our test on one face of a metal, it went from 0.8 to 1.9 N/m with the mesh and the thickness.", "The cut breaks 21.0 Ga–Ga (2.54 to 2.97 Å), 18.0 Y–Ga (2.96 to 2.97 Å) and 6.0 Co–Ga (2.45 Å) bonds per nm², for the two new faces together.", "The slab's two sides differ, so its energy and stress are their means, and any pair of numbers is in the order of the terminations.", "The slab is bare and stoichiometric. A learned potential (PET-OMat) chose its cut and starting positions, from which r²SCAN relaxed it, with its middle held. A reconstruction may have been missed, and no other thickness was tried."], "structure": {"cell": {"a": 4.186, "c": 6.761}, "sites": [["Y", "1a", 0, 0, 0], ["Co", "1b", 0, 0, 0.5], ["Ga", "1c", 0.5, 0.5, 0], ["Ga", "4i", 0, 0.5, 0.3123]], "relaxed_in": "r²SCAN", "starting_structure": "a calculated one from the Materials Project", "slab": {"atoms": 28, "thickness_A": 14.2, "surface_cell": {"a": 4.19, "b": 7.95, "gamma": 90.0}}}, "values": {"mean_surface_energy_J_per_m2": 1.36, "work_function_eV": [2.87, 4.53], "mean_tensile_surface_stress_averaged_over_directions_N_per_m": 2.0, "outer_atoms_move_out_from_slab_middle_A": [{"Y": -0.1}, {"Ga": -0.01}]}, "ground_state": {"method": "r²SCAN", "program": "dft", "energy_above_hull_meV_per_atom": 0, "magnetic_order": "none"}, "notes_on_the_results": {"notes": ["Another cut of this face gives 1.36 J/m²."]}, "run_times": {"this_property": ["The learned potential PET-OMat, first guess at the structure, which DFT may not use (7 atoms): 8 s on 4 vCPUs (AMD EPYC).", "The learned potential PET-OMat, screening and relaxations of candidate slabs, 4 runs (at most 112 atoms): from 41 s (1 face) to 3.6 min (13 faces) on 16 vCPUs (AMD EPYC), summing to 6.2 min.", "r²SCAN relaxation in a fixed cell, 5 runs (cell with vacuum): from 9 s (14 atoms, 81 k-points, 4 steps) to 1.7 min (56 atoms, 27 k-points, 6 steps) on 16 vCPUs (AMD EPYC), summing to 4.7 min.", "r²SCAN single point, 4 runs: from 19 s (7 atoms, 1,690 k-points) to 47 s (7 atoms, 1,729 k-points) on 4 vCPUs (AMD EPYC), summing to 2.2 min.", "r²SCAN single point, 6 runs: from 20 s (14 atoms, 832 k-points) to 88 s (56 atoms, 52 k-points, cell with vacuum) on 16 vCPUs (AMD EPYC), summing to 5.3 min.", "Together these used 4.5 vCPU-hours.", "These runs were for 5 cuts of its faces together."]}}